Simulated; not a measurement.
{"formula": "Sr2LaAgTe4", "space_group": "P2/m", "property": "refractive index and optical absorption", "method": {"name": "r²SCAN+rVV10 by independent particles, moved to HSE06's gap, without excitons, local fields, phonons or spin–orbit coupling", "program": "dft", "known_error": "In our tests on 54 crystals with direct gaps over 1.2 eV, it missed the refractive index measured below the gap by 3% on average, while Abbe numbers were about a quarter too high, and absorption near the edge was often only half the measured."}, "notes": ["If p, d or f levels of Te form a band edge, spin–orbit coupling mixes them, which can brighten a weak or forbidden transition, though not one that parity forbids, and can shrink the spread between polarisations. r²SCAN+rVV10 misplaces the f levels of La, so the transitions from or to them are unreliable.", "The onsets share the error of HSE06's gap. In our tests on 80 compounds of Cu or Ag, HSE06 missed the measured gap by 0.35 eV on average, and was usually too narrow.", "Coordinates of k are in the reciprocal axes of the conventional cell.", "The remaining notes are on the crystal's structure and ground state.", "r²SCAN+rVV10 puts Cu's and Ag's filled d levels too high, so such a compound's gap is typically 0.6 to 1.1 eV too narrow, and can close."], "caution": "Some of these results are doubtful; see the notes after them.", "values": {"refractive_index_at_long_wavelengths": 2.66, "electronic_permittivity": 7.06, "refractive_index_at_589_nm": 3.03, "refractive_index_at_589_nm_by_polarisation": {"nearly perpendicular to the ab plane": 2.98, "along b": 3.03, "at 8° from a": 3.09}, "birefringence_at_long_wavelengths": 0.044, "birefringence_at_589_nm": 0.107, "abbe_number": null, "onset_of_direct_absorption_at_1_per_μm_eV": 2.31, "onset_above_band_gap_eV": 1.09, "onset_of_direct_absorption_at_10_per_μm_eV": 2.67, "direct_absorption_at_589_nm_per_μm": 0.24, "efficiency_of_an_ideal_solar_cell_0.5_μm_thick_by_direct_absorption_percent": 9.0}, "structure": {"cell": {"a": 7.902, "b": 4.625, "c": 7.989, "beta": 109.94}, "sites": [["Ag", "1a", 0, 0, 0], ["Sr", "1f", 0, 0.5, 0.5], ["Sr", "1g", 0.5, 0, 0.5], ["La", "1e", 0.5, 0.5, 0], ["Te", "2m", 0.2514, 0, 0.7587], ["Te", "2n", 0.2382, 0.5, 0.2306]], "relaxed_in": "r²SCAN+rVV10", "starting_structure": "a calculated one from the Alexandria database"}, "ground_state": {"method": "r²SCAN+rVV10", "program": "dft", "energy_above_hull_meV_per_atom": 107, "magnetic_order": "none"}, "notes_on_the_results": {"notes": ["Every transition is moved up by 0.31 eV, which makes the least direct gap 1.58 eV, as in HSE06. The band gap in HSE06 is 1.22 eV, and without phonons nothing is absorbed between the two.", "The transition across r²SCAN+rVV10's least direct gap, at a point near k = (0.01, 0.05, −0.01), is forbidden or nearly so: its Kane energy 2|p|²/m is under 0.01 eV. The first transition at that point whose mean Kane energy is 1 eV or more lies 1.08 eV higher.", "Direct absorption that is under 1 per μm, but can still matter in a thick piece, begins at the least direct gap of 1.58 eV.", "Some polarisation reaches 1 per μm at 2.24 eV, and at 2.38 eV all of them do, a spread of 0.15 eV. The first polarisation lies at 10° from a and the last nearly perpendicular to the ab plane, 89° apart.", "Up to 9 eV, the mean ε₂, smoothed by 0.1 eV, has peaks of 8.1 at 3.6 eV and 9.8 at 6.0 eV.", "Light of 589 nm lies above the direct gap, so the index there is the real part of a complex one, which we haven't tested and which can change fast with the wavelength. The mean index rises by 0.5189 from 656 to 486 nm, for an Abbe number of 3.9, which doesn't count, since the crystal absorbs at or near those wavelengths.", "Sunlight (AM1.5G) offers 39.2 mA/cm² above the band gap of 1.22 eV, of which a film 500 nm thick on a mirror, with no reflection at its front, absorbs 11.0 by direct transitions. With only the radiative loss of a perfect absorber with that gap, a film's efficiency would be 9.0%. With so indirect a gap a real film also absorbs with a phonon's help, as silicon does, and could be far more efficient.", "Spin–orbit coupling, which is left out, narrows the least direct gap by 0.25 eV, and may move the onsets by as much. The absorption at 589 nm could then be much stronger."]}, "run_times": {"this_property": ["HSE06 single point with band energies (8 atoms, 54 k-points, bands at 9 k-points): 23 s on 16 vCPUs (AMD EPYC).", "HSE06 single point (8 atoms, 54 k-points): 21 s on 16 vCPUs (AMD EPYC).", "r²SCAN+rVV10 single point with independent-particle optics (8 atoms, 120 k-points, 60-point k-mesh for the optics, 127 bands, k·p interpolation between the k-points): 84 s on 4 vCPUs (AMD EPYC).", "r²SCAN+rVV10 single point with independent-particle optics (8 atoms, 120 k-points, 1 k-point for the optics, 36 empty bands): 43 s on 4 vCPUs (AMD EPYC).", "Together these used 20 vCPU-minutes."]}}